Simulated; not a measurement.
{"formula": "Sm", "space_group": "R-3m", "property": "relaxed structure and ground state", "method": {"name": "rVV10", "program": "VASP 6.6.1", "in_general": "The crystal is relaxed with density functional theory in VASP, a plane-wave PAW code, using rVV10, a nonlocal van der Waals functional, with spin. DFT starts from a learned potential's guess (PET-MAD or PET-OMat) where that lies near the starting structure, and from the starting structure too where the guess goes far. A few collinear magnetic orders are tried wherever a moment survives, and the relaxation keeps the starting symmetry unless such an order lowers it. All this is at 0 K, for perfectly ordered crystals, without zero-point energy, spin–orbit coupling or a Hubbard U. VASP gives the energies, forces and stresses, and our own optimiser moves the atoms and the cell, with the stress corrected for the finite cutoff.", "caveats": ["Holding 4f in the core can leave false steps in formation energy against La and Lu, which keep it in the valence. We haven't measured them in rVV10. A frozen 4f shell overstates the lanthanides' contraction. In our r²SCAN tests against measured cells, insulators' volumes were typically 2% too large with Pr or Nd and 1 to 2% too small with Dy to Tm, against 0.5% too large with Y, La or Lu.", "Our PAW files hold the 4f electrons of Sm in the core, as those of a trivalent ion, so its 4f moments and levels are left out unless a method treats that shell by name."]}, "notes": ["Sm is calculated as trivalent, with its 4f electrons held in the core, so their moment and levels are left out.", "Holding 4f in the core can leave false steps in formation energy against La and Lu, which keep it in the valence. We haven't measured them in rVV10. A frozen 4f shell overstates the lanthanides' contraction. In our r²SCAN tests against measured cells, insulators' volumes were typically 2% too large with Pr or Nd and 1 to 2% too small with Dy to Tm, against 0.5% too large with Y, La or Lu."], "structure": {"cell": {"a": 3.659, "c": 26.423}, "sites": [["Sm", "3a", 0, 0, 0], ["Sm", "6c", 0, 0, 0.2224]], "relaxed_in": "rVV10", "starting_structure": "a measured one from the Crystallography Open Database", "before_relaxation": {"space_group": "R-3m", "cell": {"a": 3.621, "c": 26.249}, "sites": [["Sm", "3a", 0, 0, 0], ["Sm", "6c", 0, 0, 0.2222]]}}, "values": {"volume_Å3_per_atom": 34.04, "density_g_per_cm3": 7.34, "formation_energy_eV_per_atom": 0.0, "band_gap_eV": 0.0, "magnetic_order_without_4f_moments": "none"}, "measured": ["Measured at an unlisted temperature: a = 3.621 Å and c = 26.249 Å (Daane et al., Acta Crystallographica, 1954; COD 9014498). The relaxed volume is 2.8% larger. In the measured cell, the relaxed fractional coordinates put every atom within 0.01 Å of its measured place."], "notes_on_the_results": {"notes": ["Relaxed Sm: space group R-3m, 3 atoms in the primitive cell, 34.04 Å³ per atom, 7.34 g/cm³", "Neighbours: Sm1 has 12 Sm (6 at 3.61 and 6 at 3.66 Å) [cuboctahedron]. Sm2 has 12 Sm (3 at 3.61, 3 at 3.63 and 6 at 3.66 Å) [anticuboctahedron].", "Formation energy: 0.000 eV per atom, from rhombohedral Sm (space group R-3m).", "Magnetism: no moments. No lower state came from starting with parallel or opposed spins. Sm's 4f moment is left out, since its 4f electrons are held in the core.", "Band gap (rVV10): none, so it is a metal. The density of states at the Fermi level, averaged over about 0.1 eV, is 1.30 per eV per atom."]}, "run_times": {"this_calculation": ["VASP, rVV10 single point, 8 runs (light settings): from 13 s (3 atoms, 338 k-points) to 1.9 min (6 atoms, 196 k-points, spin-polarised) on 16 vCPUs, summing to 5.0 min.", "The learned potential PET-OMat, finite-difference Hessian to precondition DFT's relaxation, 2 runs (3 atoms): 10 to 11 s each on 4 vCPUs (Intel Xeon).", "VASP, rVV10 relaxation, 2 runs (3 atoms, 4 steps): 2.7 min (242 k-points) and 3.3 min (1,250 k-points) on 16 vCPUs.", "VASP, rVV10 single point with band energies (3 atoms, 512 k-points, bands at 126 k-points): 47 s on 16 vCPUs (Intel Xeon).", "Together these used 3.1 vCPU-hours."]}}